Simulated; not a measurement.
{"subject": "A step of wet etching: the In–N bond of InCl₂(H₂O)–NHIn(OH)₂(H₂O), attacked in water by H₂O₂, keeping its O–O bond, with 3 further water molecules", "context": "The cluster is a free molecule that stands for one site of InN, with no lattice to hold it. A metal starts with at most four neighbours here, fewer than it has in many solids, and so may react far more easily than its film. Its levels include its uptake of water, which is taken to be fast, so they aren't like for like with a nonmetal's. It can take up only the case's own few waters, which it shares with any second metal, so it may still have too few. The etchant is met in peroxide baths. Clusters and etchants are crossed systematically, so this needn't be a workable etch, and one step's rate isn't a film's etch rate.", "cluster_smiles": "[OH][In]([OH])(<-[OH2])[NH:2][In:1](<-[OH2])([Cl])[Cl]", "etchant_smiles": "[OH:3]O", "numbered_atoms": "1 is the centre, 2 leaves it, and 3 or an atom like it attacks. Protons on N, O, S and halogens are free to move, so the names are of the starting forms.", "total_charge": 0, "method": {"search": "A learned potential (OrbMol-v2), with a correction for the solvent that we fitted to DFT, searched at random for the complexes, intermediates and saddles, with protons passing directly or by way of the other molecules. It kept only paths on which the named etchant breaks the named bond, though a water may bind the centre too, and which leave the cluster's other bonds whole. So an attack by another of the molecules, on another bond or on a capping group may be faster. It also left out structures with a further bridge to a metal, which can be much lower. Most of that search ran on a quicker network that we taught to copy the potential, which then refined the lowest. A second search tried more of the waters on each metal, and other ways of sharing them and their protons, at the minima and saddles of the likelier paths, and a third did so again at those that then seemed to decide the barrier. DFT converged those that seemed clearly lower, and ωB97M-V chose among them. B3LYP-D4 binds each of a metal's ligands about 10 kJ/mol more weakly than ωB97M-V. That, and its liking for H₃O⁺, were then allowed for in choosing those forms, the paths and the side wells. All structures are closed shells, so no path by way of radicals, or of the solid's own electrons and holes, was searched.", "structures_and_vibrations": "B3LYP-D4 in PySCF, in a C-PCM continuum of water with SMD's radii (but at least 2 Å for metals), then converged the lowest candidates, followed each saddle downhill to both its ends by relaxations in short steps, and gave the vibrations, by differences of its forces. Its basis is def2-SVP on H to F, and def2-TZVP on heavier atoms without the main groups' f functions, with diffuse functions on N, chalcogens and halogens. Every structure, vibration and energy here is from DFT or beyond. ", "energies": "Final energies are single points by PySCF, in the def2-TZVPD basis with density fitting, in SMD's continuum of water at 25 °C, with SMD18's radii for Br and I and at least 2 Å for each metal. Elements past Kr have def2's scalar-relativistic core potentials, and there is no other relativity, no spin–orbit coupling and no counterpoise correction. The second continuum is C-PCM, with 1.2 times the van der Waals radii (1.32 Å for H, and at least 2.4 Å for metals) and no surface tensions. The values in a vacuum are on the same structures. There most ions with two or more negative charges don't bind their last electrons, which only the basis holds in. CCSD(T) is a composite estimate of its basis limit in a vacuum, with ωB97M-V's solvation energy added: Hartree–Fock in quadruple zeta, MP2's correlation extrapolated from triple and quadruple zeta (both by PySCF), and Psi4's DLPNO-CCSD(T) less its local MP2 in triple zeta, with its normal cut-offs, but for a tight one on pairs and looser ones on triples. The bases are jun-cc-pV(n+d)Z for H, B to F and Al to Cl, cc-pwCVnZ for the d block, and aug-cc-pwCVnZ less its highest diffuse shell for the heavier p block, with core potentials from Cu on. The d block's outer cores and the heavier p block's d shells are correlated, and other cores are frozen. On 14 small reactions of ours, the local approximation was 0.014 eV (0.6% of their mean size) from canonical CCSD(T) on average, and at most 0.04 eV (3%), and bound every complex a little too weakly.", "charges_and_bond_orders": "Charges, Wiberg's bond orders (both in intrinsic atomic orbitals) and frontier levels are ωB97M-V's in SMD. Atoms are numbered by their lines in that point's own structure, and angles are in degrees.", "free_energies": "A free energy adds to each method's energy the zero-point and thermal terms of a rigid rotor and harmonic oscillator, with Grimme's free-rotor entropy for soft modes, at 1 mol/L. Each state is the lowest arrangement that was found for it, with no symmetry number or entropy of conformers, so values are for one bond. Changes of conformer and of hydrogen bonds, the moves of protons away from an intermediate's centre or within the reactants' and products' complexes, and a metal's uptake of water are all taken to be fast.", "barriers_and_rates": "The barrier is the largest rise in free energy along the path, from the separate reactants, their complex, or any intermediate that is reached before that rise's top. B3LYP-D4, with estimated thermal terms, judges which minima off the path are so reached. But where such a minimum seemed deep enough to raise the barrier, and its way in lay within about 30 kJ/mol of that top, ωB97M-V at 25 °C settles it for all methods. Every method's barrier is along the path that is lowest by ωB97M-V, which needn't be its own lowest. Rates are Eyring's, with no tunnelling or recrossing. The continuum is that of pure water at 25 °C at every temperature, which is a rough stand-in for a hot or concentrated bath, and its own entropy is counted in the energy. Bringing molecules together costs a gas's entropy here, so a barrier from the separate reactants probably grows too fast with temperature, by roughly 15 kJ/mol in 100 K, and these rates give no reliable activation energy."}, "known_errors": "These calculations missed their check against measurements, in every method. On 31 measured rates of molecules in water, ωB97M-V's barriers are 13 kJ/mol (17%) off on average, which is over a hundredfold in rate. It orders 49 of 53 clearly different pairs of molecules' rates rightly, but its differences are about as far off as the measured ones are large. Against 19 etch rates of Si, Ge and their compounds, each taken as one site's barrier, it's 27 kJ/mol (30%) off, and orders only 16 of 21 clear pairs rightly, so it doesn't predict selectivities. Its 22 activation energies are 30 kJ/mol (51%) too low on average. No molecule tested an oxidation, fluoride's attack on Si, or any bond of Si or Ge but Si–O, and nothing tested HfO₂, ZrO₂, a low-k film or any III–V compound but AlN. For metals, ωB97M-V's barriers are 15 kJ/mol (29%) too low on average for eight exchanges on dissolved Al and Ga. Against nine etch rates of metals' oxides they are 44 (54%) too low, and order only 8 of 14 clear pairs rightly. In our own tests, three new searches in place of the one, with an earlier and less thorough way of following them up, moved 102 barriers by 4 kJ/mol (6%) on average, 13 of them by over 10, and by at most 26. Converging and vibrating the structures again in a triple-zeta basis on every atom moved 21 smaller cases' barriers by 1.2 kJ/mol (1.4%) on average, and by at most 4. The forces leave out the grid's response. Adding it, on a finer grid, moved 34 structures' free energies by 0.3 kJ/mol on average (0.4% of a typical barrier), and by at most 3.", "separate_reactants": {"about": "The zero of every level is the cluster alone at 1 mol/L, and the etchant together with its waters at 1 mol/L, each in the continuum. The cluster's form has NH₂(In)(In) and OH(In) in place of the named form's NH(In)(In) and OH₂(In), since none was found that is clearly lower by ωB97M-V. Its metal has taken up no more water there, so the other levels include any that it then binds.", "cluster": {"centre": "In6", "centre's_charge": 1.35, "centre's_neighbours": [{"atoms": "In6–N5", "group": "NH₂(In), which leaves", "length_ang": 2.165, "bond_order": 0.48, "charge": -1.01, "hydrogen_bonds_accepted": 0}, {"atoms": "In6–O7", "group": "OH", "length_ang": 2.08, "bond_order": 0.5, "charge": -0.91, "hydrogen_bonds_accepted": 1, "angle_from_the_leaving_atom": 103}, {"atoms": "In6–Cl8", "group": "Cl", "length_ang": 2.408, "bond_order": 0.73, "charge": -0.51, "hydrogen_bonds_accepted": 0, "angle_from_the_leaving_atom": 113}, {"atoms": "In6–Cl9", "group": "Cl", "length_ang": 2.409, "bond_order": 0.72, "charge": -0.51, "hydrogen_bonds_accepted": 0, "angle_from_the_leaving_atom": 109}], "highest_filled_eV": -10.698, "lowest_empty_eV": -0.159}, "etchant_with_its_waters": {"molecules": "H₂O₂ + 3 H₂O", "highest_filled_eV": -10.452}}, "mechanism": "binding first: the metal takes a new group, beside its waters or in place of one, and the bond breaks afterwards", "lowest_path_found": [{"point": "the reactants' complex", "molecules": "In₂H₁₃NO₇Cl₂ + H₂O₂", "free_energy_at_25_C_kJ_per_mol": {"ωB97M-V": -26.6, "PBE0-D3(BJ)": -14.5, "r²SCAN-D4": -39.2, "LC-ωPBE-D3(BJ)": -17.2, "ωB97M-V in C-PCM": -47.0}, "energy_without_thermal_terms_by_ωB97M-V_kJ_per_mol": -100.6, "centre": "In6", "centre's_charge": 1.33, "centre's_neighbours": [{"atoms": "In6–N5", "group": "NH₂(In), which leaves", "length_ang": 2.159, "bond_order": 0.49, "charge": -1.0, "hydrogen_bonds_accepted": 0}, {"atoms": "In6–O7", "group": "OH₂", "length_ang": 2.341, "bond_order": 0.24, "charge": -0.75, "hydrogen_bonds_accepted": 0, "angle_from_the_leaving_atom": 84}, {"atoms": "In6–Cl8", "group": "Cl", "length_ang": 2.428, "bond_order": 0.72, "charge": -0.52, "hydrogen_bonds_accepted": 0, "angle_from_the_leaving_atom": 130}, {"atoms": "In6–Cl9", "group": "Cl", "length_ang": 2.55, "bond_order": 0.54, "charge": -0.56, "hydrogen_bonds_accepted": 1, "angle_from_the_leaving_atom": 94}, {"atoms": "In6–O12", "group": "OH", "length_ang": 2.101, "bond_order": 0.45, "charge": -0.88, "hydrogen_bonds_accepted": 2, "angle_from_the_leaving_atom": 106}]}, {"point": "saddle 1", "what": "Between the two ends of its descents, In6–O10 forms and H15 moves from O10 to O1.", "unstable_mode_per_cm": "572i", "that_mode_mostly_changes": ["O1–H15", "O10–H15"], "free_energy_at_25_C_kJ_per_mol": {"ωB97M-V": -8.8, "PBE0-D3(BJ)": 13.3, "r²SCAN-D4": -26.2, "LC-ωPBE-D3(BJ)": 7.5, "ωB97M-V in C-PCM": -40.5}, "energy_without_thermal_terms_by_ωB97M-V_kJ_per_mol": -76.9, "centre": "In6", "centre's_charge": 1.28, "centre's_neighbours": [{"atoms": "In6–N5", "group": "NH₂(In), which leaves", "length_ang": 2.181, "bond_order": 0.46, "charge": -1.0, "hydrogen_bonds_accepted": 0}, {"atoms": "In6–Cl8", "group": "Cl", "length_ang": 2.51, "bond_order": 0.59, "charge": -0.55, "hydrogen_bonds_accepted": 1, "angle_from_the_leaving_atom": 160}, {"atoms": "In6–Cl9", "group": "Cl", "length_ang": 2.492, "bond_order": 0.62, "charge": -0.58, "hydrogen_bonds_accepted": 0, "angle_from_the_leaving_atom": 101}, {"atoms": "In6–O10", "group": "OH(O)", "length_ang": 2.443, "bond_order": 0.22, "charge": -0.47, "hydrogen_bonds_accepted": 0, "angle_from_the_leaving_atom": 80}, {"atoms": "In6–O12", "group": "OH", "length_ang": 2.167, "bond_order": 0.4, "charge": -0.91, "hydrogen_bonds_accepted": 2, "angle_from_the_leaving_atom": 89}, {"atoms": "In6–O14", "group": "OH₂", "length_ang": 2.388, "bond_order": 0.21, "charge": -0.72, "hydrogen_bonds_accepted": 0, "angle_from_the_leaving_atom": 88}], "other_changing_bonds": [{"atoms": "O1–H15", "length_ang": 1.255, "bond_order": 0.39}, {"atoms": "O10–H15", "length_ang": 1.175, "bond_order": 0.45}]}, {"point": "intermediate 1", "what": "an intermediate with the bond whole, and a new group other than water on the metal", "molecules": "In₂H₁₅NO₉Cl₂", "free_energy_at_25_C_kJ_per_mol": {"ωB97M-V": -28.3, "PBE0-D3(BJ)": -4.0, "r²SCAN-D4": -40.3, "LC-ωPBE-D3(BJ)": -12.4, "ωB97M-V in C-PCM": -55.7}, "energy_without_thermal_terms_by_ωB97M-V_kJ_per_mol": -95.6, "centre": "In6", "centre's_charge": 1.28, "centre's_neighbours": [{"atoms": "In6–N5", "group": "NH₂(In), which leaves", "length_ang": 2.21, "bond_order": 0.43, "charge": -1.0, "hydrogen_bonds_accepted": 0}, {"atoms": "In6–O7", "group": "OH₂", "length_ang": 2.392, "bond_order": 0.21, "charge": -0.72, "hydrogen_bonds_accepted": 0, "angle_from_the_leaving_atom": 84}, {"atoms": "In6–Cl8", "group": "Cl", "length_ang": 2.492, "bond_order": 0.63, "charge": -0.57, "hydrogen_bonds_accepted": 0, "angle_from_the_leaving_atom": 163}, {"atoms": "In6–Cl9", "group": "Cl", "length_ang": 2.51, "bond_order": 0.6, "charge": -0.59, "hydrogen_bonds_accepted": 0, "angle_from_the_leaving_atom": 94}, {"atoms": "In6–O10", "group": "O(O)", "length_ang": 2.188, "bond_order": 0.39, "charge": -0.57, "hydrogen_bonds_accepted": 1, "angle_from_the_leaving_atom": 96}, {"atoms": "In6–O14", "group": "OH₂", "length_ang": 2.312, "bond_order": 0.25, "charge": -0.76, "hydrogen_bonds_accepted": 0, "angle_from_the_leaving_atom": 82}]}, {"point": "saddle 2", "what": "Between the two ends of its descents, In6–N5 breaks, H22 moves from O4 to O10 and H29 moves from O14 to N5.", "unstable_mode_per_cm": "174i", "that_mode_mostly_changes": ["N5–H29", "N5–In6"], "free_energy_at_25_C_kJ_per_mol": {"ωB97M-V": 33.0, "PBE0-D3(BJ)": 51.8, "r²SCAN-D4": 16.9, "LC-ωPBE-D3(BJ)": 48.8, "ωB97M-V in C-PCM": 4.8}, "energy_without_thermal_terms_by_ωB97M-V_kJ_per_mol": -29.5, "centre": "In6", "centre's_charge": 1.29, "centre's_neighbours": [{"atoms": "In6–N5", "group": "NH₂(In), which leaves", "length_ang": 2.875, "bond_order": 0.12, "charge": -1.02, "hydrogen_bonds_accepted": 1}, {"atoms": "In6–O7", "group": "OH", "length_ang": 2.125, "bond_order": 0.43, "charge": -0.9, "hydrogen_bonds_accepted": 2, "angle_from_the_leaving_atom": 84}, {"atoms": "In6–Cl8", "group": "Cl", "length_ang": 2.466, "bond_order": 0.64, "charge": -0.56, "hydrogen_bonds_accepted": 0, "angle_from_the_leaving_atom": 79}, {"atoms": "In6–Cl9", "group": "Cl", "length_ang": 2.463, "bond_order": 0.67, "charge": -0.56, "hydrogen_bonds_accepted": 0, "angle_from_the_leaving_atom": 166}, {"atoms": "In6–O10", "group": "O(O)", "length_ang": 2.191, "bond_order": 0.37, "charge": -0.56, "hydrogen_bonds_accepted": 1, "angle_from_the_leaving_atom": 88}, {"atoms": "In6–O14", "group": "OH₂", "length_ang": 2.285, "bond_order": 0.26, "charge": -0.73, "hydrogen_bonds_accepted": 0, "angle_from_the_leaving_atom": 63}], "other_changing_bonds": [{"atoms": "O4–H22", "length_ang": 1.039, "bond_order": 0.63}, {"atoms": "N5–H29", "length_ang": 1.831, "bond_order": 0.1}, {"atoms": "O10–H22", "length_ang": 1.484, "bond_order": 0.2}]}, {"point": "the products' complex", "molecules": "InH₁₁NO₅⁺ + InH₄O₄Cl₂⁻", "free_energy_at_25_C_kJ_per_mol": {"ωB97M-V": -46.7, "PBE0-D3(BJ)": -32.3, "r²SCAN-D4": -67.5, "LC-ωPBE-D3(BJ)": -37.0, "ωB97M-V in C-PCM": -73.2}, "energy_without_thermal_terms_by_ωB97M-V_kJ_per_mol": -117.2, "centre": "In6", "centre's_charge": 1.32, "centre's_neighbours": [{"atoms": "In6–N5", "group": "NH₃(In), which leaves", "length_ang": 6.337, "bond_order": 0, "charge": -0.81, "hydrogen_bonds_accepted": 0}, {"atoms": "In6–O7", "group": "OH₂", "length_ang": 2.297, "bond_order": 0.26, "charge": -0.76, "hydrogen_bonds_accepted": 0}, {"atoms": "In6–Cl8", "group": "Cl", "length_ang": 2.512, "bond_order": 0.6, "charge": -0.59, "hydrogen_bonds_accepted": 0}, {"atoms": "In6–Cl9", "group": "Cl", "length_ang": 2.432, "bond_order": 0.7, "charge": -0.53, "hydrogen_bonds_accepted": 0}, {"atoms": "In6–O10", "group": "O(O)", "length_ang": 2.136, "bond_order": 0.44, "charge": -0.57, "hydrogen_bonds_accepted": 1}, {"atoms": "In6–O14", "group": "OH", "length_ang": 2.099, "bond_order": 0.47, "charge": -0.92, "hydrogen_bonds_accepted": 1}]}], "barrier": {"at_25_C_kJ_per_mol": {"ωB97M-V": 61.4, "PBE0-D3(BJ)": 66.3, "r²SCAN-D4": 59.0, "LC-ωPBE-D3(BJ)": 66.0, "ωB97M-V in C-PCM": 62.4}, "range_over_the_methods_kJ_per_mol": 7.3, "that_range_as_percent_of_ωB97M-V's_barrier": 12, "by_ωB97M-V_it_runs": "from intermediate 1 to saddle 2", "its_parts_by_ωB97M-V_kJ_per_mol": {"energy_in_a_vacuum": 47.1, "the_continuum": 19.0, "zero_point_energy": -5.3, "thermal_enthalpy": -1.4, "minus_T_times_entropy": 1.9}, "the_same_rise_by_the_structures'_B3LYP-D4_kJ_per_mol": 62.3}, "rates": [{"celsius": 25, "barrier_by_ωB97M-V_kJ_per_mol": 61.4, "log10_of_the_rate_per_second_with_1_mol_per_L_of_etchant": {"ωB97M-V": 2.0, "PBE0-D3(BJ)": 1.2, "r²SCAN-D4": 2.5, "LC-ωPBE-D3(BJ)": 1.2, "ωB97M-V in C-PCM": 1.9}}, {"celsius": 80, "barrier_by_ωB97M-V_kJ_per_mol": 62.1, "log10_of_the_rate_per_second_with_1_mol_per_L_of_etchant": {"ωB97M-V": 3.7, "PBE0-D3(BJ)": 3.1, "r²SCAN-D4": 4.1, "LC-ωPBE-D3(BJ)": 3.2, "ωB97M-V in C-PCM": 3.6}}], "other_minima": [{"point": "intermediate 2", "what": "an intermediate with the bond whole, and a new group other than water on the metal", "molecules": "In₂H₁₅NO₉Cl₂", "free_energy_at_25_C_kJ_per_mol": {"ωB97M-V": -27.7, "PBE0-D3(BJ)": -7.3, "r²SCAN-D4": -42.1, "LC-ωPBE-D3(BJ)": -14.7, "ωB97M-V in C-PCM": -57.5}, "energy_without_thermal_terms_by_ωB97M-V_kJ_per_mol": -90.3, "centre": "In6", "centre's_charge": 1.28, "centre's_neighbours": [{"atoms": "In6–N5", "group": "NH₂(In), which leaves", "length_ang": 2.211, "bond_order": 0.43, "charge": -1.0, "hydrogen_bonds_accepted": 0}, {"atoms": "In6–O7", "group": "OH", "length_ang": 2.165, "bond_order": 0.38, "charge": -0.89, "hydrogen_bonds_accepted": 2, "angle_from_the_leaving_atom": 93}, {"atoms": "In6–Cl8", "group": "Cl", "length_ang": 2.494, "bond_order": 0.61, "charge": -0.58, "hydrogen_bonds_accepted": 0, "angle_from_the_leaving_atom": 93}, {"atoms": "In6–Cl9", "group": "Cl", "length_ang": 2.494, "bond_order": 0.62, "charge": -0.58, "hydrogen_bonds_accepted": 0, "angle_from_the_leaving_atom": 100}, {"atoms": "In6–O10", "group": "OH(O)", "length_ang": 2.353, "bond_order": 0.24, "charge": -0.45, "hydrogen_bonds_accepted": 0, "angle_from_the_leaving_atom": 97}, {"atoms": "In6–O12", "group": "OH₂", "length_ang": 2.386, "bond_order": 0.22, "charge": -0.72, "hydrogen_bonds_accepted": 0, "angle_from_the_leaving_atom": 174}]}], "net_reaction": {"about": "That bond's reaction with the neutral reagent, between separate molecules in the continuum with no explicit water, each at 1 mol/L but for water, which is pure. The form of [OH][In]([OH])(<-[OH2])[NH][In](<-[OH2])([Cl])[Cl] that is used has NH₂(In)(In) and OH(In) in place of the named form's NH(In)(In) and OH₂(In), since none was found that is clearly lower by ωB97M-V. The form of [NH2][In]([OH])([OH])<-[OH2] that is used has NH₃(In) and OH(In) in place of the named form's NH₂(In) and OH₂(In), since none was found that is clearly lower by ωB97M-V. Against eight measured equilibria, ωB97M-V's net reactions are 28 kJ/mol (109%) too favourable for the four in which HF replaces a borate's OH, and 6 (47%) off on average for the rest.", "smiles": "OO + [OH][In]([OH])(<-[OH2])[NH][In](<-[OH2])([Cl])[Cl] >> O[O][In](<-[OH2])([Cl])[Cl] + [NH2][In]([OH])([OH])<-[OH2]", "free_energy_at_25_C_kJ_per_mol": {"ωB97M-V": 18.2, "PBE0-D3(BJ)": 24.9, "r²SCAN-D4": 15.4, "LC-ωPBE-D3(BJ)": 23.5, "CCSD(T)": 17.1, "ωB97M-V in C-PCM": 22.3}, "energy_without_thermal_terms_by_ωB97M-V_kJ_per_mol": 38.2}, "other_saddles_or_held_points": {"about": "These are the structures' own B3LYP-D4 energies, with no thermal terms, above the reactants' complex. None is on the paths above.", "list": [{"between": ["the reactants' complex", "intermediate 2"], "is_a_saddle": true, "energy_kJ_per_mol": 5.8, "changing_bonds_ang": ["In–O 3.16"]}, {"between": ["intermediate 2", "intermediate 1"], "is_a_saddle": true, "energy_kJ_per_mol": 21.1, "changing_bonds_ang": ["O–H 1.11", "O–H 1.15", "O–H 1.27", "O–H 1.33"]}, {"between": ["the products' complex", "intermediate 2"], "is_a_saddle": true, "energy_kJ_per_mol": 64.1, "changing_bonds_ang": ["N–In 2.89", "N–H 1.83"]}]}, "starts_in_the_search": 11341, "series": ["MCl₂(H₂O)–NHM(OH)₂(H₂O), in which what changes is the element M", "InCl₂(H₂O)–NHIn(OH)₂(H₂O) with each etchant"], "structures_ang": {"the separate cluster": ["O 1.449 1.134 -2.695", "In 0.020 0.400 -1.430", "O -0.053 1.906 0.174", "O -1.942 0.134 -1.942", "N 0.680 -1.313 -0.288", "In -0.035 -1.411 1.753", "O -0.065 0.584 2.338", "Cl 1.431 -2.674 3.185", "Cl -2.232 -2.399 1.760", "H 1.020 1.596 -3.432", "H 0.714 2.503 0.166", "H 0.394 -2.168 -0.777", "H -0.067 1.439 1.101", "H 1.706 -1.327 -0.278", "H -0.806 0.775 2.934", "H -2.212 0.821 -2.571"], "the reactants' complex": ["O -1.921 -0.827 0.987", "In -0.867 -0.960 -0.856", "O -1.423 -2.855 -1.516", "O 1.004 -1.785 0.155", "N -0.374 1.182 -0.817", "In 1.491 1.792 0.082", "O 0.126 2.579 1.812", "Cl 2.534 3.982 0.181", "Cl 2.894 0.990 -1.891", "O -0.824 0.377 2.922", "O 0.323 -0.417 3.289", "O 2.053 0.245 1.389", "O -2.641 -0.302 -2.266", "O 0.489 -0.862 -2.805", "H -1.266 -0.154 2.143", "H -0.933 -3.518 -1.008", "H -0.265 1.788 2.289", "H 0.609 3.085 2.485", "H -1.135 1.664 -0.329", "H 1.626 -2.148 -0.496", "H 3.003 0.221 1.578", "H -2.263 -1.694 1.250", "H 1.017 -0.140 2.617", "H -3.177 0.432 -1.921", "H 1.507 -1.056 0.647", "H -0.403 1.526 -1.781", "H -3.270 -1.026 -2.422", "H 1.323 -0.369 -2.628", "H 0.764 -1.749 -3.089"], "saddle 1": ["O -1.012 -1.456 1.542", "In -0.795 -1.387 -0.624", "O -2.531 -2.167 -1.469", "O 1.440 -1.371 -0.057", "N -1.178 0.791 -0.560", "In 0.524 1.994 0.082", "O 0.334 -0.931 -2.611", "Cl 2.510 2.729 1.430", "Cl 0.220 4.032 -1.319", "O 0.265 0.546 2.033", "O 1.514 -0.068 2.443", "O 1.769 0.869 -1.290", "O -0.139 -3.590 -0.841", "O -0.920 3.077 1.645", "H -0.402 -0.404 1.852", "H -3.172 -1.448 -1.580", "H -0.265 -0.599 -3.299", "H 1.570 -1.158 0.892", "H -1.974 0.958 0.062", "H 0.932 -0.165 -2.364", "H 1.790 -0.546 -0.525", "H -1.940 -1.369 1.809", "H 2.138 0.683 2.324", "H -0.864 -4.223 -0.707", "H 2.624 1.287 -1.470", "H -1.477 1.113 -1.485", "H 0.562 -3.853 -0.222", "H -0.717 4.014 1.801", "H -0.806 2.640 2.507"], "intermediate 1": ["O -3.351 -0.187 1.270", "In -1.377 0.116 0.700", "O -1.390 -0.856 -1.216", "O -1.357 1.221 2.815", "N 0.681 0.796 0.545", "In 2.122 -0.520 -0.493", "O 3.174 1.542 -1.094", "Cl 3.689 -1.475 -2.180", "Cl 3.589 -0.772 1.528", "O 1.118 -2.401 -0.003", "O 0.279 -2.934 -1.066", "O -2.004 2.203 -0.228", "O -0.575 -1.726 1.779", "O 0.774 -0.036 -2.308", "H -3.776 -0.762 0.617", "H -2.265 -0.901 -1.628", "H -2.256 1.378 3.148", "H -1.249 -2.413 1.900", "H 1.044 0.968 1.486", "H 4.065 1.417 -1.463", "H 3.292 2.153 -0.347", "H 0.122 -2.105 1.122", "H -0.436 -2.240 -1.152", "H -1.564 2.385 -1.075", "H -2.956 2.242 -0.421", "H 0.686 1.708 0.081", "H -0.931 2.094 2.809", "H 1.014 -0.556 -3.091", "H -0.160 -0.335 -2.034"], "saddle 2": ["O -2.895 -0.754 1.639", "In -1.062 0.012 1.072", "O -1.902 0.775 -0.903", "O -0.355 -1.983 0.288", "N 0.782 0.960 0.694", "In 1.942 0.428 -1.882", "O 0.011 0.941 -2.606", "Cl 2.818 2.692 -1.448", "Cl 3.425 -0.157 -3.759", "O 1.034 -1.563 -1.775", "O 0.061 -1.714 -2.850", "O -0.234 -0.624 3.214", "O -1.935 1.959 2.123", "O 3.051 -0.385 -0.057", "H -2.960 -1.677 1.350", "H -2.583 0.196 -1.278", "H -1.079 -2.577 0.036", "H -2.661 1.763 2.738", "H 1.219 1.196 1.592", "H -1.176 0.873 -1.616", "H 0.012 1.665 -3.249", "H 0.220 -1.833 -0.565", "H -0.224 -0.775 -2.988", "H -0.809 -1.282 3.638", "H 0.646 -1.036 3.185", "H 0.604 1.872 0.265", "H -1.277 2.443 2.650", "H 3.035 -1.356 -0.008", "H 2.292 -0.057 0.501"], "the products' complex": ["O -0.748 1.227 -1.292", "In 1.050 -0.129 -1.033", "O 2.226 1.217 -2.101", "O 1.574 0.725 0.976", "N 2.814 -1.563 -0.884", "In -2.174 0.928 2.127", "O -1.111 -1.104 2.257", "Cl -3.084 3.232 1.711", "Cl -3.582 0.272 3.999", "O -2.756 0.436 0.132", "O -2.872 -0.975 -0.187", "O 0.440 -1.152 -3.054", "O -0.279 -1.511 -0.142", "O -0.238 1.647 2.505", "H -0.562 2.148 -1.047", "H 1.691 1.974 -2.379", "H 2.250 1.417 0.903", "H 0.825 1.115 1.573", "H 3.701 -1.085 -1.067", "H -0.387 -1.051 2.900", "H -0.479 -1.471 -3.057", "H -1.561 0.948 -0.744", "H -1.915 -1.257 -0.269", "H -0.681 -1.308 1.357", "H 2.884 -1.987 0.046", "H 2.741 -2.330 -1.559", "H -0.032 -2.427 -0.335", "H 0.507 -0.552 -3.815", "H -0.239 2.616 2.480"], "intermediate 2": ["O -1.026 -1.785 0.709", "In -1.400 -0.432 -0.918", "O 0.592 -0.607 -2.004", "O -2.060 1.105 -2.631", "N -0.645 1.324 0.107", "In 1.210 1.199 1.304", "O 2.282 0.141 -0.253", "Cl 0.035 1.714 3.442", "Cl 2.195 3.436 0.807", "O 0.972 -1.056 1.933", "O 2.057 -1.840 1.382", "O 3.175 0.807 2.600", "O -3.530 0.105 -0.030", "O -2.327 -1.752 -2.229", "H 0.094 -1.427 1.403", "H 0.785 -1.515 -2.282", "H 1.348 -0.323 -1.369", "H -2.271 0.641 -3.458", "H -1.382 1.686 0.719", "H -1.376 1.752 -2.870", "H 3.428 -0.129 2.512", "H -0.959 -2.703 0.407", "H 2.346 -1.233 0.632", "H -4.184 -0.585 -0.230", "H 3.937 1.307 2.263", "H -0.496 2.057 -0.593", "H -3.529 0.181 0.939", "H -2.395 -2.618 -1.800", "H 3.125 0.551 -0.493"]}, "run_times": ["search by a learned potential (OrbMol-v2) plus a model of solvation (29 atoms): 783 s on 32 vCPUs (Intel Xeon).", "convergence of saddles, with the descents to their ends, by B3LYP-D4 in C-PCM water, in PySCF, 9 runs (29 atoms): 756 to 2,531 s each on 16 vCPUs (AMD EPYC, Intel Xeon).", "relaxation of the lowest candidates by B3LYP-D4 in C-PCM water, in PySCF, 9 runs (29 atoms): 128 to 1,364 s each on 16 vCPUs (AMD EPYC, Intel Xeon).", "search by a learned potential (OrbMol-v2) plus a model of solvation, 10 runs (11 to 29 atoms): 42 to 1,669 s each on 16 vCPUs (AMD EPYC, Intel Xeon).", "vibrations by B3LYP-D4 in C-PCM water, in PySCF, 9 runs (29 atoms): 930 to 1,388 s each on 32 vCPUs (AMD EPYC, Intel Xeon).", "def2-TZVPD single points in PySCF, in four functionals in SMD water, and in ωB97M-V also in C-PCM and a vacuum, 14 runs (29 atoms): 852 to 1,698 s each on 8 vCPUs (AMD EPYC, Intel Xeon).", "relaxation of the lowest candidates by B3LYP-D4 in C-PCM water, in PySCF (16 atoms): 405 s on 8 vCPUs (AMD EPYC).", "vibrations by B3LYP-D4 in C-PCM water, in PySCF (16 atoms): 334 s on 16 vCPUs (AMD EPYC).", "relaxation of the lowest candidates by B3LYP-D4 in C-PCM water, in PySCF, 4 runs (4 to 13 atoms): 19 to 310 s each on 4 vCPUs (AMD EPYC).", "vibrations by B3LYP-D4 in C-PCM water, in PySCF, 4 runs (4 to 13 atoms): 13 to 253 s each on 4 vCPUs (AMD EPYC, Intel Xeon).", "search by a learned potential (OrbMol-v2) plus a model of solvation, 2 runs (4 to 9 atoms): 60 to 183 s each on 4 vCPUs (AMD EPYC).", "def2-TZVPD single points in PySCF, in four functionals in SMD water, and in ωB97M-V also in C-PCM and a vacuum, 5 runs (4 to 16 atoms): 22 to 574 s each on 4 vCPUs (AMD EPYC, Intel Xeon)."]}